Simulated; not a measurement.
{"title": "On ZnF₂(110), one Zn atom takes 1 OCH₃ in exchange for the surface's halide", "sort": "ligand exchange", "process": "A model of a step in thermal atomic layer etching. Materials and reagents are varied systematically, so this pair needn't be a known or workable etch.", "surface": "ZnF₂(110). The reacting atom is one of the top Zn atoms, chosen for its low coordination. It starts with 5 F as neighbours, of which no F is terminal.", "notation": "Each energy is that of its equation's right side less the left, so it's negative where energy is released. What isn't in square brackets is a gas.", "series": [{"series": "On fluorides and fluorinated surfaces, a metal atom takes 1 OCH₃ in exchange for the surface's halide", "what_changes": "the surface", "here": "ZnF₂(110)"}, {"series": "On the (110) face of a rutile difluoride, a metal atom takes 1 OCH₃ in exchange for the surface's halide", "what_changes": "the compound", "here": "ZnF₂"}, {"series": "On ZnF₂(110), one Zn atom takes 1 of an anionic ligand in exchange for the surface's halide", "what_changes": "the ligand", "here": "OCH₃"}, {"series": "On ZnF₂(110), one Zn atom takes one OCH₃ after another", "what_changes": "their number", "here": 1}], "method": {"slab": "The slab was cut from the crystal, at r²SCAN+rVV10's lattice, as a stoichiometric and nonpolar one whose ending the learned potential PET-MAD chose. Both its sides were relaxed in r²SCAN+rVV10 before its lowest atoms were held. For this record DFT relaxed all but the 40 held atoms of the slab's 144 (Zn₄₈F₉₆), in a periodic cell of 13.24 by 14.13 Å at 62° (1.65 nm²) that is 30 Å high.", "dft": "Plane-wave PAW DFT in our DFT code, with a cutoff of 570 eV (around which the plane waves fade out), the Γ point alone, Gaussian smearing of 0.02 eV and a dipole correction. Each gas is one molecule in a box, at the same cutoff. Structures were converged on r²SCAN+rVV10's own forces, to 0.03 eV/Å unless a doubt says otherwise, by our optimiser, in which a learned potential only chooses the next point. Each energy is then a single point with a search for lower electronic states, magnetic ones included. The values in HSE06-D3(BJ), rev-vdW-DF2, RPBE and ωB97M-V are such single points on r²SCAN+rVV10's structures, and not those methods' own minima or saddles. RPBE has no dispersion term, so can put a state that dispersion binds, as it does a large adsorbed molecule, far too high.", "search": "Each changed surface was searched with the potential PET-MAD-S 1.6, learned from r²SCAN without spin, with D3(BJ) added, in 144 to 624 relaxations from random starts, short hot dynamics, ligands placed anew and hops of anions. Only forms in which every ligand is whole and bonded to the reacting atom, and no other metal atom has moved by over 1.6 Å, were counted. Those counts include a deeper search, from new starts and with more moves of anions, for the surface without its Zn atom and 2 F. The vacancy was also searched without the limit on moves. Molecules' shapes and spins were searched with the learned potential OrbMol-v2. DFT relaxed the lowest one or few of each, and its own lowest is given. A lower form may exist.", "crystal": "The bulk crystal is ZnF₂ in the space group P4_2/mnm, relaxed in r²SCAN+rVV10, with a 5×5×7 mesh of k-points."}, "known_errors": ["This sort missed our check against the temperatures at which chlorosilanes and TiCl₄ begin to etch fluoride powders, which tests only an order. Over 17 cases, the energy of an atom's whole removal from one flat face in r²SCAN+rVV10 put 28 of 38 like pairs (74%) in the measured order, where the mark was 75% and chance gives 50%. Those cases rest on seven slabs, and no other ligand or sort of surface was tested.", "A search with twice the effort and another seed led DFT to a form of one of the changed surfaces over 0.1 eV lower in 11 of 46 repeated cases (by up to 1.33 eV). Those repeats were made without any deeper search. On halides, slabs with 1.5 to 2.1 times the atoms changed 12 cases' energies by 0.076 eV on average (2.1% of their mean size), and by at most 0.22. VASP, on the same structures and where it found the same total moments, changed 26 cases' energies by 0.035 eV on average (1.3% of their mean size), and by at most 0.18. A finer k-mesh changed 24 cases' energies by 0.007 eV on average (0.2% of their mean size), and by at most 0.08.", "With two or more ligands on the atom, one search alone can miss a far lower form. ", "Molecules and crystals passed our check of the changes between like cases, against measured or tabulated enthalpies, which include the vibrations that these energies lack. r²SCAN+rVV10's mean errors, with their shares of the enthalpies' mean size, were 0.17 eV (5%) for 19 sublimations of halides, 0.10 eV (9%) for 13 gaseous dimers and adducts, 0.31 eV (33%) for 9 gas reactions that each exchange two to four F for Cl (half of it from InF₃ alone) and 0.33 eV (35%) for 4 reactions that form gaseous acetylacetonates. In the first two groups its values mostly lie above the enthalpies. On r²SCAN+rVV10's structures the four shares were 4, 8, 50 and 52% in HSE06-D3(BJ); 11, 10, 39 and 46% in rev-vdW-DF2; 43, 42, 41 and 53% in RPBE; 4, 5, 35 and 24% in ωB97M-V.", "Energies are electronic ones, extrapolated to no smearing, with no zero-point, thermal or entropy terms and no spin–orbit coupling. They hold for this slab and coverage, and the slab's size wasn't varied for this case.", "These are differences between minima. No barrier was calculated, nor any decomposition of the ligands, and each gas is the one written molecule, though some would condense or form larger ones."], "values": [{"quantity": "energy to take up the last ligand from its acid", "definition": "[the starting surface] + CH₃OH → [the surface with 1 OCH₃ on its Zn atom and 1 F fewer] + HF", "eV": {"r²SCAN+rVV10": 0.03, "HSE06-D3(BJ)": 0.04, "rev-vdW-DF2": -0.06, "RPBE": 0.29, "ωB97M-V": 0.0}, "agreement": "The 4 methods with dispersion disagree on the sign, and span 0.10 eV."}, {"quantity": "energy for the atom to leave with its ligands", "definition": "[the surface with 1 OCH₃ on its Zn atom and 1 F fewer] → [the surface without its Zn atom and 2 F] + ZnF(OCH₃)", "eV": {"r²SCAN+rVV10": 4.36, "HSE06-D3(BJ)": 3.91, "rev-vdW-DF2": 3.49, "RPBE": 1.93, "ωB97M-V": 4.24}, "agreement": "The 4 methods with dispersion agree on the sign, and span 0.87 eV, or 20% of r²SCAN+rVV10's value. RPBE, without dispersion, has the same sign as r²SCAN+rVV10."}, {"quantity": "energy for the atom to leave as its plain halide", "definition": "[the starting surface] → [the surface without its Zn atom and 2 F] + ZnF₂", "eV": {"r²SCAN+rVV10": 4.03, "HSE06-D3(BJ)": 3.59, "rev-vdW-DF2": 3.09, "RPBE": 1.83, "ωB97M-V": 3.85}, "agreement": "The 4 methods with dispersion agree on the sign, and span 0.94 eV, or 23% of r²SCAN+rVV10's value. RPBE, without dispersion, has the same sign as r²SCAN+rVV10."}, {"quantity": "energy of the whole removal from this site", "definition": "[the starting surface] + CH₃OH → [the surface without its Zn atom and 2 F] + ZnF(OCH₃) + HF", "eV": {"r²SCAN+rVV10": 4.39, "HSE06-D3(BJ)": 3.95, "rev-vdW-DF2": 3.42, "RPBE": 2.21, "ωB97M-V": 4.24}, "agreement": "The 4 methods with dispersion agree on the sign, and span 0.97 eV, or 22% of r²SCAN+rVV10's value. RPBE, without dispersion, has the same sign as r²SCAN+rVV10."}, {"quantity": "energy of the vacancy's healing", "definition": "[the surface without its Zn atom and 2 F] → [the surface without its Zn atom and 2 F, with its other metal atoms free to change sites]", "eV": {"HSE06-D3(BJ)": -0.65, "rev-vdW-DF2": -0.64, "RPBE": -0.57, "ωB97M-V": -0.68}}, {"quantity": "energy of the whole removal from the bulk crystal", "definition": "[one Zn atom's share of the bulk crystal] + CH₃OH → ZnF(OCH₃) + HF", "eV": {"r²SCAN+rVV10": 3.21, "HSE06-D3(BJ)": 2.94, "rev-vdW-DF2": 2.5, "RPBE": 1.66, "ωB97M-V": 3.11}, "agreement": "The 4 methods with dispersion agree on the sign, and span 0.71 eV, or 22% of r²SCAN+rVV10's value. RPBE, without dispersion, has the same sign as r²SCAN+rVV10."}, {"quantity": "energy to take up the last ligand from another reagent", "definition": "[the starting surface] + Si(CH₃)₃(OCH₃) → [the surface with 1 OCH₃ on its Zn atom and 1 F fewer] + SiF(CH₃)₃", "eV": {"r²SCAN+rVV10": -0.52, "HSE06-D3(BJ)": -0.46, "rev-vdW-DF2": -0.57, "RPBE": -0.33, "ωB97M-V": -0.52}, "agreement": "The 4 methods with dispersion agree on the sign, and span 0.11 eV, or 21% of r²SCAN+rVV10's value. RPBE, without dispersion, has the same sign as r²SCAN+rVV10."}, {"quantity": "energy of the whole removal from this site by that reagent", "definition": "[the starting surface] + Si(CH₃)₃(OCH₃) → [the surface without its Zn atom and 2 F] + ZnF(OCH₃) + SiF(CH₃)₃", "eV": {"r²SCAN+rVV10": 3.84, "HSE06-D3(BJ)": 3.45, "rev-vdW-DF2": 2.92, "RPBE": 1.6, "ωB97M-V": 3.73}, "agreement": "The 4 methods with dispersion agree on the sign, and span 0.92 eV, or 24% of r²SCAN+rVV10's value. RPBE, without dispersion, has the same sign as r²SCAN+rVV10."}], "notes": ["The energies of leaving and removal are to the vacancy at the atom's own site. Adding the energy of healing gives them once its neighbours have moved."], "states": {"about": "All of these are r²SCAN+rVV10's, unless a key names another method. An atom's number is its place in the cell, and a bonded neighbour is any atom within about 1.3 times the sum of the covalent radii. A slab's gap and edges are those of the whole thin slab at its k-points, surface states and underside included, so they aren't the material's own. Where a molecule has no bound empty level, its LUMO is a state of its box. The dipole is the whole cell's, and is positive where its positive end is on top. Numbers differ from state to state. Positions are those of the reacting atom, its ligands and their bonded neighbours, or of the atoms around a vacancy, with the vacuum along +z.", "each": [{"state": "the starting surface", "formula": "Zn₄₈F₉₆", "bonded_neighbours_Å": {"Zn43": "F87 1.96, F100 2.00, F120 2.00, F97 2.00, F123 2.00"}, "bonds_that_tie_it_to_the_surface_Å": {"Zn43": [1.96, 2.0, 2.0, 2.0, 2.0]}, "bader_charges_e": {"Zn43": 1.52}, "gap_eV": {"r²SCAN+rVV10": 3.79, "HSE06-D3(BJ)": 5.55}, "band_edges_from_the_vacuum_eV": {"r²SCAN+rVV10": {"highest_filled": -8.34, "lowest_empty": -4.55}, "HSE06-D3(BJ)": {"highest_filled": -9.63, "lowest_empty": -4.08}}, "dipole_e_Å": -0.05, "positions_Å": "Zn43 9.98 6.24 13.81; F87 9.83 6.24 11.85; F97 11.22 4.68 13.87; F100 11.22 7.80 13.88; F120 8.77 4.68 14.12; F123 8.77 7.80 14.12"}, {"state": "the surface with 1 OCH₃ on its Zn atom and 1 F fewer", "formula": "Zn₄₈CH₃OF₉₅", "other_starts_relaxed_by_dft_lie_higher_by_eV": [0.0, 0.1], "bonded_neighbours_Å": {"Zn43": "F87 1.96, F97 2.00, F100 2.03, F120 2.04, O144 2.00"}, "bonds_that_tie_it_to_the_surface_Å": {"Zn43": [1.96, 2.0, 2.03, 2.04]}, "ligands'_bonds_to_metal_atoms_Å": ["OCH₃: O144–Zn38 2.16, O144–Zn43 2.00, O144–Zn44 2.00"], "rise_from_its_starting_place_Å": 0.0, "bader_charges_e": {"Zn43": 1.48, "O144": -1.17, "sum over the ligands": -0.6}, "gap_eV": {"r²SCAN+rVV10": 3.81, "HSE06-D3(BJ)": 5.41}, "band_edges_from_the_vacuum_eV": {"r²SCAN+rVV10": {"highest_filled": -8.07, "lowest_empty": -4.26}, "HSE06-D3(BJ)": {"highest_filled": -9.19, "lowest_empty": -3.79}}, "dipole_e_Å": 0.23, "positions_Å": "Zn38 6.76 7.80 14.00; Zn43 9.95 6.28 13.81; Zn44 9.95 9.33 13.80; F87 9.78 6.25 11.85; F97 11.20 4.72 13.85; F100 11.29 7.80 13.66; F120 8.75 4.66 14.15; O144 8.86 7.80 14.50; C145 8.94 7.81 15.97; H146 8.43 6.92 16.35; H147 8.44 8.70 16.34; H148 9.99 7.80 16.27"}, {"state": "CH₃OH", "formula": "CH₄O", "bonded_neighbours_Å": {"H1": "O2 0.96"}, "bader_charges_e": {"H1": 0.56, "O2": -1.11}}, {"state": "HF", "formula": "HF", "bonded_neighbours_Å": {"H1": "F2 0.92"}, "bader_charges_e": {"H1": 0.72, "F2": -0.72}}, {"state": "the surface without its Zn atom and 2 F", "formula": "Zn₄₇F₉₄", "other_starts_relaxed_by_dft_lie_higher_by_eV": [0.1, 0.11], "bonded_neighbours_Å": {"F86": "Zn15 1.92, Zn17 1.93", "F96": "Zn42 1.90, Zn22 1.92", "F99": "Zn24 1.90, Zn43 1.91", "F119": "Zn42 1.91, Zn36 1.92", "Zn43": "F128 1.88, F99 1.91, F90 1.99, F124 2.08, F102 2.10", "Zn36": "F131 1.91, F119 1.92, F121 1.96, F118 2.06, F120 2.14", "Zn38": "F128 1.93, F132 1.93, F131 1.95, F123 2.15, F122 2.17, F121 2.22", "Zn22": "F127 1.92, F96 1.92, F97 1.97, F94 2.00, F95 2.18"}, "gap_eV": {"r²SCAN+rVV10": 3.79, "HSE06-D3(BJ)": 5.56}, "dipole_e_Å": 0.13, "positions_Å": "Zn22 13.20 4.50 13.74; Zn36 6.74 4.86 13.82; Zn38 6.72 7.88 14.09; Zn43 10.00 9.27 13.84; F86 9.79 6.23 11.87; F96 11.29 4.52 13.95; F99 11.41 7.98 13.91; F119 8.34 4.06 14.52"}, {"state": "ZnF(OCH₃)", "formula": "ZnCH₃OF", "bonded_neighbours_Å": {"Zn1": "F2 1.72, O3 1.74"}, "bader_charges_e": {"Zn1": 1.27, "F2": -0.7, "O3": -1.13}, "homo_lumo_gap_eV": {"r²SCAN+rVV10": 4.67, "HSE06-D3(BJ)": 5.75}, "positions_Å": "Zn1 7.76 7.71 8.02; F2 8.02 8.15 6.38; O3 7.43 7.14 9.63; C4 7.73 7.89 10.79; H5 7.44 7.30 11.66; H6 7.18 8.84 10.83; H7 8.80 8.11 10.88"}, {"state": "ZnF₂", "formula": "ZnF₂", "bonded_neighbours_Å": {"Zn1": "F3 1.71, F2 1.71"}, "bader_charges_e": {"Zn1": 1.36, "F3": -0.68}}, {"state": "the surface without its Zn atom and 2 F, with its other metal atoms free to change sites", "formula": "Zn₄₇F₉₄", "other_starts_relaxed_by_dft_lie_higher_by_eV": [0.11], "bonded_neighbours_Å": {"Zn38": "F122 1.93, F86 1.97, F96 2.01, F120 2.03, F131 2.03", "F86": "Zn38 1.97, Zn15 2.03, Zn17 2.03", "F96": "Zn42 1.98, Zn38 2.01, Zn22 2.12", "F120": "Zn24 2.03, Zn43 2.03, Zn38 2.03", "Zn43": "F122 1.93, F90 1.97, F101 2.01, F120 2.03, F123 2.03", "Zn42": "F82 1.96, F96 1.98, F115 2.00, F93 2.01, F131 2.02", "Zn24": "F128 1.94, F127 1.94, F120 2.03, F98 2.03, F99 2.14, F97 2.14", "Zn36": "F119 1.88, F130 1.91, F117 2.01, F118 2.07, F131 2.07"}, "gap_eV": {"r²SCAN+rVV10": 3.79, "HSE06-D3(BJ)": 5.55}, "dipole_e_Å": 0.3}, {"state": "Si(CH₃)₃(OCH₃)", "formula": "SiC₄H₁₂O", "bonded_neighbours_Å": {"Si1": "O14 1.65, C6 1.86, C10 1.87, C2 1.87"}, "bader_charges_e": {"Si1": 3.05, "C10": -0.73, "O14": -1.42}}, {"state": "SiF(CH₃)₃", "formula": "SiC₃H₉F", "bonded_neighbours_Å": {"Si1": "F2 1.61, C11 1.86, C3 1.86, C7 1.86"}, "bader_charges_e": {"Si1": 3.06, "F2": -0.88, "C11": -0.75}}]}, "run_times": ["r²SCAN+rVV10 relaxation in our DFT code, with the learned potential PET-MAD choosing the steps, 9 runs (141 to 148 atoms): 34 to 244 s each on 16 vCPUs (AMD EPYC, Intel Xeon).", "r²SCAN+rVV10 single point in our DFT code, with a search for lower electronic states, 9 runs (141 to 148 atoms): 64 to 277 s each on 16 vCPUs (AMD EPYC, Intel Xeon).", "search for low forms with the learned potential PET-MAD and D3(BJ), 4 runs (141 to 148 atoms): 2,207 to 4,785 s each on 16 vCPUs (AMD EPYC, Intel Xeon).", "search for low forms with the learned potential PET-MAD and D3(BJ), 2 runs (141 to 144 atoms): 1,988 to 2,667 s each on 32 vCPUs (AMD EPYC, Intel Xeon).", "rev-vdW-DF2 single point in our DFT code, with a search for lower electronic states, 4 runs (141 to 148 atoms): 45 to 254 s each on 16 vCPUs (AMD EPYC, Intel Xeon).", "RPBE single point in our DFT code, with a search for lower electronic states, 4 runs (141 to 148 atoms): 33 to 200 s each on 16 vCPUs (AMD EPYC, Intel Xeon).", "HSE06-D3(BJ) single point in our DFT code, with a search for lower electronic states, 2 runs (141 to 144 atoms): 16 to 18 s each on one H200.", "ωB97M-V single point in our DFT code, with a search for lower electronic states, 2 runs (141 to 144 atoms): 42 to 44 s each on one H200.", "HSE06-D3(BJ) single point in our DFT code, with a search for lower electronic states (148 atoms): 1,257 s on 16 vCPUs (Intel Xeon).", "a run of our DFT code that needed more memory (148 atoms): 506 s on 16 vCPUs (AMD EPYC).", "ωB97M-V single point in our DFT code, with a search for lower electronic states, 2 runs (141 to 148 atoms): 42 to 60 s each on one H100.", "search for a molecule's low forms with the learned potential OrbMol-v2, 6 runs (2 to 18 atoms): 9 to 34 s each on 8 vCPUs (AMD EPYC, Intel Xeon).", "r²SCAN+rVV10 relaxation of a molecule in our DFT code, with the learned potential OrbMol-v2 choosing the steps, 6 runs (2 to 18 atoms): 12 to 25 s each on 16 vCPUs (AMD EPYC).", "r²SCAN+rVV10 single point of a molecule in our DFT code, with a search for lower electronic states, 6 runs (2 to 18 atoms): 30 to 57 s each on 8 vCPUs (AMD EPYC).", "rev-vdW-DF2 single point of a molecule in our DFT code, with a search for lower electronic states, 6 runs (2 to 18 atoms): 16 to 36 s each on 8 vCPUs (AMD EPYC).", "RPBE single point of a molecule in our DFT code, with a search for lower electronic states, 6 runs (2 to 18 atoms): 9 to 18 s each on 8 vCPUs (AMD EPYC).", "HSE06-D3(BJ) single point of a molecule in our DFT code, with a search for lower electronic states, 4 runs (2 to 14 atoms): 19 to 38 s each on 8 vCPUs (AMD EPYC).", "ωB97M-V single point of a molecule in our DFT code, with a search for lower electronic states, 3 runs (2 to 6 atoms): 60 to 80 s each on 8 vCPUs (AMD EPYC).", "HSE06-D3(BJ) single point of a molecule in our DFT code, with a search for lower electronic states, 2 runs (7 to 18 atoms): 9 to 10 s each on one H200.", "ωB97M-V single point of a molecule in our DFT code, with a search for lower electronic states, 3 runs (7 to 18 atoms): 14 to 20 s each on one H200.", "HSE06-D3(BJ) single point in our DFT code, with a search for lower electronic states (141 atoms): 18 s on one H100.", "a run of our DFT code that needed more memory (14 atoms): 55 s on 8 vCPUs (AMD EPYC).", "r²SCAN+rVV10 single point of the bulk crystal in our DFT code, with a search for lower electronic states (6 atoms): 3 s on 16 vCPUs (AMD EPYC).", "rev-vdW-DF2 single point of the bulk crystal in our DFT code, with a search for lower electronic states (6 atoms): 4 s on 16 vCPUs (AMD EPYC).", "RPBE single point of the bulk crystal in our DFT code, with a search for lower electronic states (6 atoms): 3 s on 16 vCPUs (AMD EPYC).", "HSE06-D3(BJ) single point of the bulk crystal in our DFT code, with a search for lower electronic states (6 atoms): 47 s on 16 vCPUs (AMD EPYC).", "ωB97M-V single point of the bulk crystal in our DFT code, with a search for lower electronic states (6 atoms): 15 s on one H200."]}